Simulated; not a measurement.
{"formula": "Sc4Rh2InGa", "space_group": "R-3m", "property": "electric field gradients and quadrupole couplings", "method": {"name": "r²SCAN", "program": "dft", "known_error": "In our tests on 74 crystals, 83 quadrupole couplings of various elements lay typically 10% from the measured ones, and within 25% four times in five, though small ones can be far off."}, "notes": ["The gradients are for atoms at rest. Vzz is the tensor's principal value of largest size. A coupling is the size of eQVzz/h, for the isotope's tabulated quadrupole moment Q (Stone, IAEA, INDC(NDS)-0833, 2021). A site's number counts its element's sites in the structure's order.", "Spin–orbit coupling is left out, which can move the gradients at and beside In. In our tests it moved some heavy elements' by next to nothing, and Bi's in Bi₂Se₃ by over half."], "caution": "Some of these results are doubtful; see the notes after them.", "values": {"sites": {"Sc1": {"Vzz_1e21_V_per_m2": -0.26, "asymmetry": 0.0, "isotope": "45Sc", "quadrupole_coupling_size_MHz": 1.38, "highest_NQR_line_MHz": 0.296}, "Sc2": {"Vzz_1e21_V_per_m2": 0.26, "asymmetry": 0.0, "isotope": "45Sc", "quadrupole_coupling_size_MHz": 1.4, "highest_NQR_line_MHz": 0.3}, "Rh": {"Vzz_1e21_V_per_m2": -0.01}, "In": {"Vzz_1e21_V_per_m2": -1.04, "asymmetry": 0.0, "isotope": "115In", "quadrupole_coupling_size_MHz": 19.4, "highest_NQR_line_MHz": 3.23}, "Ga": {"Vzz_1e21_V_per_m2": 0.48, "asymmetry": 0.0, "Vzz_axis": "along c (towards a neighbouring Sc)", "isotope": "69Ga", "quadrupole_coupling_size_MHz": 1.99, "highest_NQR_line_MHz": 0.995}}}, "structure": {"cell": {"a": 4.711, "c": 23.104}, "sites": [["Sc", "6c", 0, 0, 0.1284], ["Sc", "6c", 0, 0, 0.3787], ["Rh", "6c", 0, 0, 0.2513], ["In", "3a", 0, 0, 0], ["Ga", "3b", 0, 0, 0.5]], "relaxed_in": "r²SCAN", "starting_structure": "a calculated one from the Alexandria database"}, "ground_state": {"method": "r²SCAN", "program": "dft", "energy_above_hull_meV_per_atom": 102, "magnetic_order": "none"}, "notes_on_the_results": {"notes": ["By Löwdin's projections, Ga's p orbital along the axis of Vzz holds 0.94 electrons, and the two across it 0.95 each on average. These counts move charge from anions to cations, so they compare only between sites with like neighbours, and to about 0.03 electron. In our tests an imbalance of under 0.2 electron followed the gradient poorly.", "At Sc1, Sc2, Rh and In, a coarser mesh of k-points may change the gradient by up to a quarter, or by 0.04 × 10²¹ V/m² where it is small.", "At Rh the asymmetry comes out as 0.00. Only Vzz is given as a value, and it shows only that the gradient is near zero, since in a metal so small a one may be mostly the k-mesh's noise."]}, "run_times": {"this_property": ["r²SCAN single point with electric field gradients, 2 runs (8 atoms): 5 s (1,372 k-points) and 14 s (2,916 k-points) on 16 vCPUs.", "r²SCAN single point (8 atoms, 784 k-points): 27 s on 4 vCPUs (Intel Xeon).", "Together these used 6.9 vCPU-minutes."]}}